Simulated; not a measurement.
{"formula": "CsCeZnS3", "space_group": "Cmcm", "property": "core-level shift in X-ray photoemission", "of": {"line": "S 2p", "reference": "2H-TaS₂, in space group 194"}, "method": {"name": "r²SCAN without spin–orbit coupling, with a core electron taken out of one atom in a supercell of 48 atoms, and the valence electrons relaxed (ΔSCF). Our own script subtracts the reference crystal's result", "program": "VASP 6.6.1, with our DFT code and pydefect 0.10.1 for a charged supercell's images", "known_error": "Our only tests on magnets were ten lines of Fe, Co, Ni, NiO, Co₃Sn₂S₂, CuBi₂O₄ and VN (to which r²SCAN gives moments), of which divalent Cu's lay 1.5 eV below the measured one, and the others from 0.7 below to 0.4 above, while in ionic oxides without moments most lines were about 1 eV too high."}, "notes": ["The spins were started in the crystal's antiferromagnetic order. The reference, 2H-TaS₂, is calculated with no moments allowed, so any shift includes what the moments themselves do.", "The hole leaves the supercell charged. The screening part includes a correction of +0.37 eV for its periodic images, with the electrons' permittivity of 4.0 to 5.4 that our DFT code gives in PBEsol+U.", "Counted from the valence band's top, as the known error's measurements of such crystals are too, a shift tells as much of that top as of the atom's charge. Counted from the Fermi level, as most spectra are, the line would lie higher by up to that top's real distance from the conduction band. The top is r²SCAN's, whose error differs between kinds of state, so a small shift between two crystals with unlike tops may be the functional's.", "The f states of Ce are treated as ordinary bands, without spin–orbit coupling or a correction for their correlation. If they lie at the valence band's top, the energy, which is counted from there, is less sure than usual.", "The sites of S are numbered as the structure lists them, and a value without a site is the mean over its atoms.", "A positive shift is a higher binding energy than the reference's. The initial-state part is from the level's depth in the ground state, and the screening part is positive where the hole is screened less well than in the reference. Satellites, vibrations and surfaces are left out.", "The level's depth is from the crystal's own cell, and the screening part from two runs of the supercell with the same settings, with the hole and without. There the hole's atom is a species of its own, and the others may have softer PAW files.", "The reference was calculated at its measured structure.", "The remaining notes are on the crystal's structure and ground state.", "r²SCAN leaves the 4f electron of trivalent Ce at the Fermi level, which can make an insulator a metal. A partly filled 4f shell has several states in r²SCAN, and a calculation can end in one that is up to 0.1 eV per atom above the lowest.", "r²SCAN+rVV10 can choose the wrong magnetic order, or give one to a crystal that really has none."], "caution": "The crystal's structure or ground state is in some doubt; see the notes after the results.", "values": {"binding_energy_from_the_valence_band_top_eV": 162.38, "binding_energy_shift_eV": 1.57, "initial_state_part_eV": 0.79, "screening_part_eV": 0.78, "binding_energy_from_the_valence_band_top_by_site_eV": {"S1": 162.8, "S2": 162.17}, "binding_energy_shift_by_site_eV": {"S1": 1.99, "S2": 1.36}, "initial_state_part_by_site_eV": {"S1": 1.23, "S2": 0.57}, "screening_part_by_site_eV": {"S1": 0.76, "S2": 0.79}, "counted_from": "the valence band's top", "reference_counted_from": "the Fermi level"}, "structure": {"cell": {"a": 4.134, "b": 15.169, "c": 10.957}, "sites": [["Cs", "4c", 0, 0.2614, 0.25], ["Ce", "4a", 0, 0, 0], ["Zn", "4c", 0, 0.5411, 0.25], ["S", "4c", 0, 0.9503, 0.25], ["S", "8f", 0, 0.3813, 0.5694]], "relaxed_in": "r²SCAN+rVV10", "starting_structure": "a calculated one from the Alexandria database"}, "ground_state": {"method": "r²SCAN+rVV10", "program": "our DFT code", "energy_above_hull_meV_per_atom": 0, "magnetic_order": "antiferromagnetic"}, "notes_on_the_results": {"notes": ["The remaining notes are on the crystal's structure and ground state.", "Beside the open 4f shell of trivalent Ce, the gap in r²SCAN+rVV10 usually opens at the 4f levels, and one of this size was typically a third of HSE06's in our tests."]}, "run_times": {"this_property": ["Our DFT code, PBEsol+U DFPT permittivity and Born charges with their ground state (24 atoms, 60 k-points, 96-point k-mesh for the field's response in a reduced basis, spin-polarised): 9.1 min on 32 vCPUs (AMD EPYC).", "pydefect, image-charge correction: 2 s on 4 vCPUs (Intel Xeon).", "Its runs, timed or not, include those on its reference."]}}